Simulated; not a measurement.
{"formula": "Ba3P3N7", "space_group": "P2/c", "property": "Seebeck coefficient against doping and temperature", "of": {"carriers": "electrons"}, "method": {"name": "Boltzmann equation at a constant relaxation time, on r²SCAN's bands with spin–orbit coupling", "program": "The DFT code and BoltzTraP2 26.3.1", "known_error": "In our only tests with gaps over 1 eV in r²SCAN, on three oxides and TiCoSb, whose gaps reach 2.2 eV, it fell short of all 14 measured coefficients, typically by a third."}, "notes": ["BoltzTraP2 interpolated the bands from 227 k-points that symmetry leaves distinct, and misses further points near the edges by about 2 meV.", "Each mass is that of one parabolic band with as many electrons and the same conductivity or Seebeck coefficient.", "The values without an axis are for grains of all orientations side by side. In so low a symmetry the axes are the conductivity's principal ones, which are found anew at each doping and temperature.", "While one sign of carrier conducts, the coefficient depends on how the relaxation time changes with energy, and not on its length. The second set of values has scattering in proportion to the density of states, which in doped crystals missed measurements by more, nearly always falling short, and sometimes had the wrong sign.", "The highest power factor is sought among the dopings of 10¹⁷ to 10²¹ per cm³ that give the coefficient the carriers' own sign, and leave the Fermi level within 0.5 eV of the gap.", "Doping only moves the Fermi level in the static crystal's bands, which is crude at 10²¹ per cm³. Phonon drag and polarons are left out, and whether the crystal can be so doped or so heated isn't calculated.", "The remaining notes are on the crystal's structure and ground state.", "The gap in r²SCAN is typically 20 to 30% too narrow, by our tests."], "structure": {"cell": {"a": 7.162, "b": 7.83, "c": 7.214, "beta": 104.29}, "sites": [["Ba", "2e", 0, 0.0386, 0.25], ["Ba", "4g", 0.2387, 0.394, 0.9589], ["P", "2f", 0.5, 0.1202, 0.25], ["P", "4g", 0.3332, 0.2017, 0.577], ["N", "2f", 0.5, 0.7082, 0.25], ["N", "4g", 0.1244, 0.2772, 0.5696], ["N", "4g", 0.3342, 0.0075, 0.1059], ["N", "4g", 0.3899, 0.2509, 0.3693]], "relaxed_in": "r²SCAN", "starting_structure": "a guess, made by putting other elements into another crystal's structure, and relaxing or resizing it with learned potentials"}, "values": {"net_doping_per_cm3": [1e+18, 1e+19, 1e+20, 1e+21], "seebeck_coefficient_microvolt_per_K": {"300 K": [-653, -455, -260, -85], "600 K": [-720, -522, -324, -130], "900 K": [-750, -551, -353, -153]}, "seebeck_coefficient_with_scattering_by_density_of_states_microvolt_per_K": {"300 K": [-607, -410, -221, -75], "600 K": [-702, -504, -308, -128], "900 K": [-744, -546, -348, -156]}, "seebeck_coefficient_by_axis_microvolt_per_K": {"best conducting": {"300 K": [-652, -454, -260, -86], "600 K": [-720, -522, -324, -127], "900 K": [-747, -549, -350, -149]}, "second": {"300 K": [-674, -475, -276, -78], "600 K": [-719, -521, -322, -120], "900 K": [-740, -542, -343, -139]}, "third": {"300 K": [-628, -431, -237, -91], "600 K": [-723, -525, -329, -149], "900 K": [-768, -570, -372, -179]}}, "conductivity_over_relaxation_time_1e18_per_ohm_m_s": {"300 K": [0.011, 0.11, 1.1, 9.5], "600 K": [0.0096, 0.096, 0.95, 8.7], "900 K": [0.0086, 0.086, 0.86, 7.9]}, "conductivity_over_relaxation_time_by_axis_1e18_per_ohm_m_s": {"best conducting": {"300 K": [0.016, 0.16, 1.5, 14], "600 K": [0.014, 0.14, 1.4, 13], "900 K": [0.012, 0.12, 1.2, 11]}, "second": {"300 K": [0.0093, 0.093, 0.95, 9.2], "600 K": [0.0088, 0.088, 0.87, 7.9], "900 K": [0.0077, 0.077, 0.76, 6.8]}, "third": {"300 K": [0.0077, 0.077, 0.72, 5.4], "600 K": [0.0062, 0.061, 0.61, 5.6], "900 K": [0.0058, 0.058, 0.58, 5.6]}}, "fermi_level_above_the_conduction_band_bottom_eV": {"300 K": [-0.13, -0.07, -0.01, 0.09], "600 K": [-0.32, -0.2, -0.08, 0.08], "900 K": [-0.52, -0.34, -0.16, 0.05]}, "conductivity_mass_in_electron_masses": {"300 K": [2.6, 2.6, 2.6, 3.0], "600 K": [2.9, 2.9, 3.0, 3.2], "900 K": [3.3, 3.3, 3.3, 3.6]}, "seebeck_mass_in_electron_masses": {"300 K": [3.4, 3.4, 3.4, 3.0], "600 K": [2.9, 2.9, 2.9, 2.5], "900 K": [2.4, 2.4, 2.4, 2.1]}, "highest_power_factor_over_relaxation_time_1e10_W_per_m_K2_s": {"300 K": 9.2, "600 K": 16, "900 K": 19}, "doping_at_that_power_factor_per_cm3": {"300 K": 3e+20, "600 K": 6e+20, "900 K": 7e+20}, "seebeck_coefficient_at_that_power_factor_microvolt_per_K": {"300 K": -162, "600 K": -178, "900 K": -187}, "gap_of_these_bands_eV": 3.11}, "ground_state": {"method": "r²SCAN", "program": "dft", "energy_above_hull_meV_per_atom": 0, "magnetic_order": "none"}, "notes_on_the_results": {"notes": ["The bands have a gap of 3.11 eV, against a gap of 3.12 eV without spin–orbit coupling.", "Within 0.3 eV of their bottom, the conduction bands have minima at the zone-boundary point k = (0, 0.5, 0) (one valley) and at the zone-boundary point k = (0.5, 0.5, 0) (one valley, 0.01 eV higher). Here k is in the reciprocal axes of the conventional cell. Valleys with a barrier of under 15 meV between them count as one."]}, "run_times": {"this_property": ["r²SCAN+SOC single point with band energies, 3 runs (26 atoms, 30 k-points): from 26 s (bands at 19 k-points) to 2.2 min (bands at 208 k-points) on 16 vCPUs (AMD EPYC), summing to 3.2 min.", "BoltzTraP2, band interpolation and Boltzmann transport (26 atoms, 15 bands, 227 irreducible k-points): 5 s on 4 vCPUs (AMD EPYC).", "BoltzTraP2, band interpolation and search for valleys (26 atoms, 15 bands, 227 irreducible k-points): 3 s on 4 vCPUs (AMD EPYC).", "Together these used 52 vCPU-minutes."]}}